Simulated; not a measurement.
{"formula": "SrCu9Sn4", "space_group": "I4/mcm", "property": "surface energy and work function", "of": {"face": "(0 0 1)", "terminations": ["Sr, with 2 Cu at 0.94 Å beneath it as cut", "2 Cu, with 2 Sn at 0.60 Å beneath it as cut"]}, "method": {"name": "r²SCAN on a slab", "program": "dft", "known_error": "In our r²SCAN tests, work functions were 0.2 eV too low on average and up to 0.7 (37 faces of 16 crystals), and five elements' mean surface energies within 21% of measurement; compounds' are untested."}, "notes": ["The surface stress is rough: in our test on one face of a metal, it went from 0.8 to 1.9 N/m with the mesh and the thickness.", "The cut breaks 21.5 Sr–Cu (3.59 to 3.63 Å), 10.8 Cu–Cu (2.65 Å), 10.8 Cu–Sn (2.66 Å) and 10.8 Sr–Sn (3.51 Å) bonds per nm², for the two new faces together.", "The slab's two sides differ, so its energy and stress are their means, and any pair of numbers is in the order of the terminations.", "The slab is bare and stoichiometric. A learned potential (PET-OMat) chose its cut and starting positions, from which r²SCAN relaxed it, with its middle held. A reconstruction may have been missed, and no other thickness was tried.", "The values leave out spin–orbit coupling."], "structure": {"cell": {"a": 8.621, "c": 12.398}, "sites": [["Sr", "4a", 0, 0, 0.25], ["Cu", "4d", 0, 0.5, 0], ["Cu", "16k", 0.055, 0.2032, 0], ["Cu", "16l", 0.1077, 0.6077, 0.326], ["Sn", "16l", 0.1852, 0.6852, 0.1253]], "relaxed_in": "r²SCAN", "starting_structure": "a calculated one from the Materials Project", "slab": {"atoms": 56, "thickness_A": 12.4, "surface_cell": {"a": 8.62, "b": 8.62, "gamma": 90.0}}}, "values": {"mean_surface_energy_J_per_m2": 0.92, "work_function_eV": [2.59, 4.49], "mean_tensile_surface_stress_averaged_over_directions_N_per_m": 0.4, "outer_atoms_move_out_from_slab_middle_A": [{"Sr": -0.43}, {"Cu": -0.23}]}, "ground_state": {"method": "r²SCAN", "program": "dft", "energy_above_hull_meV_per_atom": 0, "magnetic_order": "none"}, "notes_on_the_results": {"notes": ["Another cut of this face gives 0.86 J/m²."]}, "run_times": {"this_property": ["The learned potential PET-OMat, first guess at the structure, which DFT may not use (28 atoms): 12 s on 4 vCPUs (AMD EPYC).", "The learned potential PET-OMat, screening and relaxations of candidate slabs, 3 runs (at most 112 atoms): from 2.7 min (1 face) to 4.8 min (12 faces) on 16 vCPUs (AMD EPYC), summing to 11 min.", "r²SCAN relaxation in a fixed cell, 2 runs (56 atoms, 25 k-points, cell with vacuum, 4 steps): 5 s each on one H100 GPU.", "r²SCAN relaxation in a fixed cell, 4 runs (cell with vacuum): from 63 s (56 atoms, 25 k-points, 5 steps) to 12 min (112 atoms, 15 k-points, 5 steps) on 16 vCPUs, summing to 19 min.", "r²SCAN single point, 5 runs: from 3.9 min (56 atoms, 49 k-points, cell with vacuum) to 10 min (28 atoms, 490 k-points) on 4 vCPUs, summing to 33 min.", "r²SCAN single point, 5 runs: from 2.6 min (56 atoms, 49 k-points, cell with vacuum) to 23 min (112 atoms, 28 k-points, cell with vacuum) on 16 vCPUs, summing to 37 min.", "Together these used 20 vCPU-hours and 10 s of an H100.", "These runs were for 6 cuts of its faces together."]}}